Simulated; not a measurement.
{"formula": "V2FeRuSb2", "space_group": "Pm", "property": "Mössbauer parameters", "of": {"nucleus": "99Ru"}, "method": {"name": "r²SCAN", "program": "dft", "known_error": "In our tests its isomer shifts missed 11 measured ones by 0.06 mm/s on average, of a range of 1.9."}, "notes": ["The parameters are for atoms at rest. Velocities are for the γ ray of 89.4 keV. The coupling is eQVzz, for the excited level's tabulated quadrupole moment Q of +231 mb (Stone, IAEA, INDC(NDS)-0833, 2021). A site's number counts its element's sites in the structure's order.", "The hyperfine field rests on the calculated magnetic order, leaves out its orbital and dipolar parts, which can be as large, and isn't given as a value. In our tests on two oxides, with parallel spins, it was 0.9 and 2.9 times the measured one.", "The isomer shift is against Ru metal, from the density at the nucleus by a straight line that is fitted to the measured shifts of 11 sites. Four of those are complex ions, which we calculated in salts of our own choice. We haven't compared this nucleus's calculated couplings with measured ones.", "Spin–orbit coupling is left out, which can move the gradients at and beside Sb. In our tests it moved some heavy elements' by next to nothing, and Bi's in Bi₂Se₃ by over half.", "The gradients are those of the magnetic state, whose order, uneven filling of the orbitals or slight distortion can give a site a gradient or an asymmetry that the structure's symmetry forbids.", "Where the asymmetry is near 1, the signs and Vzz's axis say little.", "The remaining notes are on the crystal's structure and ground state.", "r²SCAN puts the magnetic metals Cr, Fe and Co too low in energy beside many of their compounds, so one that has been made can seem unstable, most of all where that element is among its competing phases.", "r²SCAN can give a metal moments that are too large, or that the real one lacks, and can choose the wrong order."], "caution": "The crystal's structure or ground state is in some doubt; see the notes after the results.", "structure": {"cell": {"a": 7.256, "b": 4.176, "c": 13.913, "beta": 99.91}, "sites": [["V", "1a", 0, 0, 0], ["V", "1a", 0.2454, 0, 0.7504], ["V", "1a", 0.493, 0, 0.5016], ["V", "1a", 0.746, 0, 0.2438], ["V", "1b", 0.001, 0.5, 0.5016], ["V", "1b", 0.2445, 0.5, 0.2443], ["V", "1b", 0.4981, 0.5, 0.002], ["V", "1b", 0.7521, 0.5, 0.7524], ["Fe", "1a", 0.1847, 0, 0.5634], ["Fe", "1a", 0.6846, 0, 0.0629], ["Fe", "1a", 0.9375, 0, 0.8134], ["Fe", "1b", 0.1855, 0.5, 0.0612], ["Ru", "1a", 0.4313, 0, 0.3089], ["Ru", "1b", 0.4347, 0.5, 0.8128], ["Ru", "1b", 0.6845, 0.5, 0.5643], ["Ru", "1b", 0.9348, 0.5, 0.3087], ["Sb", "1a", 0.1233, 0, 0.3799], ["Sb", "1a", 0.3705, 0, 0.1191], ["Sb", "1a", 0.6329, 0, 0.8785], ["Sb", "1a", 0.8825, 0, 0.6292], ["Sb", "1b", 0.1164, 0.5, 0.8764], ["Sb", "1b", 0.363, 0.5, 0.623], ["Sb", "1b", 0.6225, 0.5, 0.375], ["Sb", "1b", 0.8714, 0.5, 0.1188]], "relaxed_in": "r²SCAN", "starting_structure": "a calculated one from the Open Quantum Materials Database"}, "values": {"sites": {"Ru1": {"isomer_shift_mm_per_s": -0.17, "quadrupole_coupling_mm_per_s": 0.04, "Vzz_1e21_V_per_m2": 0.47, "asymmetry": 0.5, "Vzz_axis": "along c (along its bonds to Sb and V)", "contact_hyperfine_field_T": null}, "Ru2": {"isomer_shift_mm_per_s": -0.18, "quadrupole_coupling_mm_per_s": -0.05, "Vzz_1e21_V_per_m2": -0.59, "asymmetry": 0.8, "Vzz_axis": "at 57° to its shortest bond (to V)", "contact_hyperfine_field_T": null}, "Ru3": {"isomer_shift_mm_per_s": -0.16, "quadrupole_coupling_mm_per_s": -0.04, "Vzz_1e21_V_per_m2": -0.58, "asymmetry": 0.62, "Vzz_axis": "at 55° to its shortest bond (to V)", "contact_hyperfine_field_T": null}, "Ru4": {"isomer_shift_mm_per_s": -0.16, "quadrupole_coupling_mm_per_s": 0.03, "Vzz_1e21_V_per_m2": 0.34, "asymmetry": 0.85, "Vzz_axis": "along its bonds to Sb and V", "contact_hyperfine_field_T": null}}, "mean_isomer_shift_mm_per_s": -0.17}, "ground_state": {"method": "r²SCAN", "program": "dft", "energy_above_hull_meV_per_atom": 57, "magnetic_order": "antiferromagnetic"}, "notes_on_the_results": {"notes": ["At Ru1 the calculation gives a contact hyperfine field of size 4.1 T.", "At Ru2 the calculation gives a contact hyperfine field of size 12.4 T.", "At Ru3 the calculation gives a contact hyperfine field of size 9.6 T.", "At Ru4 the calculation gives a contact hyperfine field of size 3.7 T.", "By Löwdin's projections, Ru1's d orbitals hold 7.61 electrons, and dxy + dx²−y² − (dxz + dyz)/2 − dz² is +0.02, with z along the axis of Vzz; Ru2's d orbitals hold 7.61 electrons, and dxy + dx²−y² − (dxz + dyz)/2 − dz² is +0.01, with z along the axis of Vzz; Ru3's d orbitals hold 7.60 electrons, and dxy + dx²−y² − (dxz + dyz)/2 − dz² is +0.01, with z along the axis of Vzz. These counts move charge from anions to cations, so they compare only between sites with like neighbours, and to about 0.03 electron. A positive imbalance makes Vzz more positive, but uneven p orbitals, which aren't counted, often outweigh it.", "The remaining notes are on the crystal's structure and ground state.", "The ground state's bands, in r²SCAN, touch or overlap only slightly, and that functional can close a real gap."]}, "run_times": {"this_property": ["r²SCAN single point with electric field gradients, 2 runs (48 atoms, spin-polarised): 11 min (70 k-points) and 22 min (120 k-points) on 16 vCPUs (AMD EPYC).", "r²SCAN single point (48 atoms, 126 k-points, spin-polarised): 28 min on 16 vCPUs (AMD EPYC).", "Together these used 16 vCPU-hours."]}}